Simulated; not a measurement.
{"formula": "MnSn5Cl12", "space_group": "C2/m", "property": "Bader charges", "method": {"name": "r²SCAN+U+rVV10 (U = 1.7 eV on Mn), with Bader's analysis of the density", "program": "our DFT code", "known_error": "In our tests on over 100 crystals, our DFT code's and VASP's mean charges of an element differed by 0.01 e in the median, and by about 0.3 e at most, in perchlorates, where our DFT code's match a calculation with all the electrons."}, "notes": ["A Bader charge is not an oxidation state: in a salt it's usually smaller, and in an alloy it also counts how the atoms share the space.", "Our own script averages the atoms' charges, and gives any maximum of the density on a bond between two like atoms of a non-metal or metalloid to those atoms.", "The values leave out spin–orbit coupling.", "The remaining notes are on the crystal's structure and ground state.", "In our tests on five chlorides and bromides, the gap in r²SCAN with a U was up to 1.5 eV too narrow.", "r²SCAN+U+rVV10 can choose the wrong magnetic order, or give one to a crystal that really has none."], "caution": "The crystal's structure or ground state is in some doubt; see the notes after the results.", "structure": {"cell": {"a": 7.184, "b": 12.442, "c": 11.612, "beta": 101.93}, "sites": [["Mn", "2a", 0, 0, 0], ["Sn", "2d", 0, 0.5, 0.5], ["Sn", "4g", 0, 0.3333, 0], ["Sn", "4h", 0, 0.1677, 0.5], ["Cl", "4i", 0.1187, 0, 0.3698], ["Cl", "4i", 0.2615, 0, 0.8791], ["Cl", "8j", 0.1916, 0.1509, 0.1219], ["Cl", "8j", 0.1231, 0.3358, 0.3616]], "relaxed_in": "r²SCAN+U+rVV10 (U = 1.7 eV on Mn)", "starting_structure": "a calculated one from the Alexandria database"}, "values": {"mean_charges_e": {"Mn": 1.46, "Sn": 1.34, "Cl": -0.68}, "mean_basin_volumes_Å3": {"Mn": 11.7, "Sn": 22.6, "Cl": 31.5}}, "ground_state": {"method": "r²SCAN+U+rVV10", "program": "our DFT code", "energy_above_hull_meV_per_atom": 88, "magnetic_order": "ferromagnetic", "kind_of_order_is_decided_in_this_method": false}, "notes_on_the_results": {"notes": ["The remaining notes are on the crystal's structure and ground state.", "The magnetic order is undecided, since the lowest states are too close to rank with confidence. The spins lie 7.2 Å or more apart and hardly couple, so they would be paramagnetic at all but the lowest temperatures."]}, "run_times": {"this_property": ["Our DFT code, r²SCAN+U+rVV10 single point with Bader charges (18 atoms, 96 k-points, spin-polarised): 61 s on 16 vCPUs (Intel Xeon)."]}}